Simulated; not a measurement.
{"formula": "La5Ge5Si2", "space_group": "C2/m", "property": "optical response and colour of a metal", "method": {"name": "r²SCAN", "program": "dft", "known_error": "In our tests on 21 metals, its reflectance near 633 nm missed the measured one by 4 percentage points in the median, but by 19 to 28 in copper, TiN and AuAl₂, and in an earlier test by 38 in VN."}, "notes": ["The spectrum is that of independent particles, without local fields or spin–orbit coupling. The free electrons' damping isn't calculated, but taken as 0.1 eV. The transitions between bands are smeared by 0.1 eV, and their lifetimes, which would smooth peaks and dips, are left out.", "A reflectance is a flat surface's at normal incidence, and the colour is that of its mirror reflection in daylight. They and ε are means over polarisations. The film is free-standing and has that mean ε, and the sunlight is AM1.5G. The sphere is far smaller than the wavelength, and a value for a range is a mean over photon energy.", "r²SCAN misplaces the f levels of La, so the transitions from or to them are unreliable.", "The lowest plasmon is taken as the first energy at which ε₁ rises through zero with an ε₂ under 2, or under 5 if that zero is sharp. The strongest peak of energy loss can lie far higher. Over 8 eV ε₁ often grazes zero, so the plasmon can be many eV wide, and another zero could have counted. Its energy hasn't been tested against measurement."], "values": {"unscreened_plasma_energy_of_free_electrons_eV": 2.73, "least_unscreened_plasma_energy_over_polarisations_eV": 2.0, "polarisation_of_plasmon_and_onset": "in the direction in which the crystal conducts best", "lowest_plasmon_eV": 13.73, "interband_onset_eV": null, "reflectance_percent": {"450 nm": 50, "550 nm": 52, "633 nm": 52, "650 nm": 52}, "permittivity_at_633_nm": {"ε1": 2.5, "ε2": 22}, "interband_ε2": {"0.5 eV": 52, "0.75 eV": 32, "1 eV": 32, "1.25 eV": 25, "1.5 eV": 24, "2 eV": 21, "3 eV": 13, "5 eV": 8.7}, "colour_CIELAB": {"L*": 77, "a*": -1, "b*": 2, "C*": 2}, "sunlight_absorbed_by_an_opaque_piece_percent": 46, "daylight_through_a_10_nm_film_percent": 23, "width_of_hyperbolic_range_eV": 0.0, "absorption_of_a_small_sphere_in_water_um2_per_um3": {"400 to 700 nm": 15, "700 to 1350 nm": 5.3}, "mean_interband_ε2_from_800_to_2500_nm": 31}, "structure": {"cell": {"a": 15.334, "b": 4.213, "c": 11.579, "beta": 126.53}, "sites": [["La", "2a", 0, 0, 0], ["La", "4i", 0.3138, 0, 0.4211], ["La", "4i", 0.3734, 0, 0.1788], ["Ge", "2c", 0, 0, 0.5], ["Ge", "4i", 0.059, 0, 0.3139], ["Ge", "4i", 0.3018, 0, 0.8657], ["Si", "4i", 0.3776, 0, 0.732]], "relaxed_in": "r²SCAN", "starting_structure": "a calculated one from the Alexandria database"}, "ground_state": {"method": "r²SCAN", "program": "dft", "energy_above_hull_meV_per_atom": 39, "magnetic_order": "none"}, "notes_on_the_results": {"notes": ["The free electrons' plasma energy is 2.73 eV (3.2 along b, 2.9 nearly perpendicular to the ab plane and 2.0 at 5° from a). The plasmon is given for light polarised in the direction in which the crystal conducts best. That polarisation's ε₁ first rises through zero at 0.91 eV, but with an ε₂ of 27 that is too damped to count as a plasmon. The lowest zero that is sharp, or has little loss, is the plasmon at 13.73 eV.", "For light polarised in the direction in which the crystal conducts best, the ε₂ of the transitions between bands is already over 1 at 0.3 eV, the lowest energy that is looked at, so no onset is given. A clear window, in which it stays under 1 just above the plasmon, is looked for only where the plasmon lies under 5 eV.", "At 633 nm, by axis, ε is −0.73 + 28i at 6° from c, 3.9 + 16i nearly perpendicular to the bc plane and 4.3 + 21i along b. Depending on the polarisation, the reflectance runs from 47 to 59%, a contrast of 13 points by the unrounded values.", "The absorption of a small sphere of it in water has no strong, clear peak between 0.5 and 5 eV, but rises to 59 μm² per μm³ by 5 eV. The sphere's plasmon needs ε₁ near −3.5 and a small ε₂.", "From 1.74 eV to 4.27 eV, ε₁ is negative for one polarisation and positive for another, and that is the widest of several such stretches. But to count as hyperbolic it has to be larger in size than ε₂ in both, and no such range is 0.05 eV wide. Within that stretch it comes nearest at 3.80 eV, where ε is −2.7 + 12i at 13° from c and 2.0 + 10i at 49° from a."]}, "run_times": {"this_property": ["r²SCAN single point with independent-particle optics (12 atoms, 200 k-points, 100-point k-mesh for the optics, 212 bands, k·p interpolation between the k-points): 66 s on 16 vCPUs (AMD EPYC)."]}}